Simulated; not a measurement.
{"formula": "CoRh5Ga6", "space_group": "Immm", "property": "relaxed structure and formation energy", "method": {"name": "r²SCAN", "program": "dft", "known_error": "On magnetic metals in our tests, it missed measured formation enthalpies by 0.08 eV per atom and volumes by 2% on average. Its competing phases and elements may have used any of our builds. Put on one zero, their energies agreed within 0.13 meV per atom in nine of ten, but about one magnetic run in fifty ended in another state."}, "notes": ["A learned potential took the relaxation's first steps, and DFT finished it. No distortion of lower symmetry was looked for, except any that an order of spins or orbitals brings, so the crystal may be unstable against one.", "The hull is built from a list of measured and predicted phases of these elements, in the same method. Most of those were relaxed by a learned potential and then loosely by DFT, which in a few left the potential's cell as it was.", "In our tests the cohesive energies of 22 transition metals missed by 0.4 eV per atom on average, and a compound carries its elements' errors in proportion.", "The states at the Fermi level are averaged over about 0.1 eV.", "A label such as Rh1 counts that element's sites, in the structure's order.", "The formation energy is relative to ferromagnetic fcc Co (lower in r²SCAN than its usual form), fcc Rh and α-Ga.", "Our list of phases has no other structure of this formula, so none was compared.", "r²SCAN puts the magnetic metals Cr, Fe and Co too low in energy beside many of their compounds, so one that has been made can seem unstable, most of all where that element is among its competing phases. In our tests, the formation energies of CoSb, Co₂P, Zr₂Co, HfCo₂, FeGe, FeSi and Cr₃Si lay about 0.1 to 0.2 eV per atom above measured ones, but those of Pt's alloys with Cr or Fe (CrPt₃, FePt, FePt₃ and Fe₃Pt) lay about as far below.", "r²SCAN can give a metal moments that are too large, or that the real one lacks, and can choose the wrong order."], "values": {"formation_energy_eV_per_atom": -0.63, "energy_above_hull_meV_per_atom": 7, "cohesive_energy_eV_per_atom": 4.71, "band_gap_eV": 0.0, "states_at_fermi_level_per_eV_per_atom": 0.34, "unenhanced_sommerfeld_coefficient_mJ_per_K2_per_mol_of_atoms": 0.81, "density_g_per_cm3": 10.31, "volume_Å3_per_atom": 13.31, "magnetic_order": "antiferromagnetic", "kind_of_order_is_decided_in_this_method": true, "net_moment_μB_per_formula_unit": 0.0, "dimensions_of_bonding": 3, "is_polar": false, "nearest_neighbours_Å": {"Co–Ga": 2.54, "Rh–Ga": 2.57}, "neighbours": {"Co": "8 Ga (4 at 2.54 and 4 at 2.56 Å) and 6 Rh (2 at 2.99 and 4 at 3.00 Å)", "Rh1": "8 Ga (4 at 2.57 and 4 at 2.61 Å), 4 Rh at 2.98 Å and 2 Co at 2.99 Å", "Rh2": "8 Ga (4 at 2.60 and 4 at 2.61 Å) and 6 Rh (4 at 2.98 and 2 at 2.99 Å)", "Rh3": "8 Ga (4 at 2.57, 2 at 2.58 and 2 at 2.61 Å), 4 Rh (2 at 2.98 and 2 at 2.99 Å) and 2 Co at 3.00 Å", "Ga1": "2 Co at 2.56 Å, 6 Rh (2 at 2.58 and 4 at 2.61 Å) and 5 Ga (1 at 2.89 and 4 at 2.96 Å)", "Ga2": "1 Co at 2.54 Å, 7 Rh (3 at 2.57, 2 at 2.60 and 2 at 2.61 Å) and 6 Ga at 2.94 to 3.04 Å"}, "lowest_mixture_of_other_formulas": [{"formula": "RhGa", "space_group": "Pm-3m", "share_of_atoms": 0.833, "formation_energy_eV_per_atom": -0.727, "structure_is_from": "the Materials Project"}, {"formula": "CoGa", "space_group": "Pm-3m", "share_of_atoms": 0.167, "formation_energy_eV_per_atom": -0.189, "structure_is_from": "the Materials Project"}], "energy_above_that_mixture_meV_per_atom": 7}, "structure": {"cell": {"a": 4.219, "b": 5.973, "c": 12.677}, "sites": [["Co", "2a", 0, 0, 0], ["Rh", "2d", 0.5, 0, 0.5], ["Rh", "4i", 0, 0, 0.3344], ["Rh", "4j", 0.5, 0, 0.1683], ["Ga", "4h", 0, 0.2581, 0.5], ["Ga", "8l", 0, 0.2461, 0.1638]], "relaxed_in": "r²SCAN", "before_relaxation": {"source": "a calculated one from the Alexandria database", "space_group": "Immm", "cell": {"a": 4.265, "b": 6.02, "c": 12.811}, "sites": [["Co", "2a", 0, 0, 0], ["Rh", "2d", 0.5, 0, 0.5], ["Rh", "4i", 0, 0, 0.3339], ["Rh", "4j", 0.5, 0, 0.1674], ["Ga", "4h", 0, 0.2583, 0.5], ["Ga", "8l", 0, 0.2456, 0.1634]]}}, "notes_on_the_results": {"notes": ["The relaxed crystal is itself among the listed phases, one from Alexandria."]}, "run_times": {"relaxation_and_ground_state": ["The learned potential PET-OMat, first guess at the structure, which DFT may not use (12 atoms): 10 s on 4 vCPUs (AMD EPYC).", "r²SCAN single point, 5 runs (12 atoms): from 13 s (192 k-points, light settings) to 20 s (240 k-points, spin-polarised, light settings) on 4 vCPUs (AMD EPYC), summing to 82 s.", "r²SCAN single point, 8 runs (spin-polarised): from 10 s (12 atoms, 288 k-points, light settings) to 43 s (24 atoms, 288 k-points) on 16 vCPUs, summing to 3.1 min.", "r²SCAN relaxation, 2 runs (spin-polarised, 5 steps): 19 s (12 atoms, 240 k-points) and 38 s (24 atoms, 135 k-points) on 16 vCPUs (AMD EPYC).", "r²SCAN single point with band energies (24 atoms, 288 k-points, bands at 199 k-points, spin-polarised): 1.9 min on 16 vCPUs (AMD EPYC).", "Together these used 1.7 vCPU-hours."]}}